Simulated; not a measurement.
{"formula": "La7Mg", "space_group": "Fm-3m", "property": "orbital make-up of the electronic states", "method": {"name": "r²SCAN, with Löwdin's projections of the states", "program": "our DFT code", "known_error": "In our tests on 61 crystals, our DFT code and VASP agreed within 0.05 eV on a centre and 1 point on a share nine times in ten, but another choice of orbitals often changes a share by 10 to 60% of itself, and typically moves a centre by 0.1 eV, or by 0.3 for an early metal's d and 0.7 for a metal's p."}, "notes": ["Our DFT code projects the states on free atoms' orbitals, made orthogonal by Löwdin's method, and our own script averages over energy, so counts and shares are approximate.", "A shell's centre is the mean energy of the middle 80% of its filled states, over all its element's atoms, and its marks are the means around their 10% and 90% points. Its count includes its share of the bonds, so a formally empty shell has one too.", "Energies are from the Fermi level, and states are counted down to −12 eV, or −17 for La 5d. A shell may have gaps between its marks, so its centre is a mean and needn't be a level. Weight in a distant band can pull a mark far out, and the centre too.", "Densities of states are of both spins, and are converged to about 5%, except beside narrow peaks and in dips. Those at the Fermi level are averaged over about 0.1 eV, so beside a steep edge they take in its tail.", "The rest of the states lies in shells that aren't named, such as most elements' outer s, or in no orbital, as between the atoms. Most metals' empty p shells aren't projected on, so their neighbours' counts and shares take in part of that weight.", "The d shell of La is wide enough to take in part of the neighbours' states, so its weight in the filled states and at the Fermi level can be too high.", "The f shell of La is empty in the free atom, so its count is mixed in from other states, and its weight in the filled states and at the Fermi level depends much on the projection."], "structure": {"cell": {"a": 10.384}, "sites": [["La", "4a", 0, 0, 0], ["La", "24d", 0, 0.25, 0.25], ["Mg", "4b", 0.5, 0.5, 0.5]], "relaxed_in": "r²SCAN", "starting_structure": "a calculated one from the Alexandria database"}, "values": {"filled_shells": {"La 5d": {"electrons_per_atom": 2.4, "centre_eV": -0.89, "lower_mark_eV": -1.8, "upper_mark_eV": -0.2}, "La 4f": {"electrons_per_atom": 0.1, "centre_eV": -0.56, "lower_mark_eV": -1.3, "upper_mark_eV": -0.1}}, "states_at_the_fermi_level_per_eV_per_atom": 1.0, "mean_states_per_eV_per_atom_in_ranges_from_the_fermi_level": {"−1.5 to 0 eV": 1.46, "−0.3 to 0 eV": 1.36, "0 to 0.3 eV": 1.01, "0 to 1.5 eV": 1.58}, "shares_at_the_fermi_level_percent": {"La 5d": 81, "La 4f": 9, "the rest": 9}, "states_at_the_fermi_level_per_eV_per_atom_of_its_element": {"La 5d": 0.93, "La 4f": 0.11}}, "ground_state": {"method": "r²SCAN", "program": "our DFT code", "energy_above_hull_meV_per_atom": 16, "magnetic_order": "none"}, "notes_on_the_results": {"notes": ["Within 1.5 eV of the Fermi level the density of states, per eV and atom and averaged over about 0.1 eV, is highest (1.99) at +0.60 eV. Within 1.5 eV of the Fermi level it is lowest (0.86) at +0.10 eV."]}, "run_times": {"this_property": ["Our DFT code, r²SCAN single point with density of states (8 atoms, 6×6×6 k-mesh, 11×11×11 k-mesh for the density of states): 28 s on 4 vCPUs (AMD EPYC)."]}}